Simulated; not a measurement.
{"formula": "AgMgNiF6", "space_group": "C2/c", "property": "refractive index and optical absorption", "method": {"name": "r²SCAN+U by independent particles, moved to HSE06's gap, without excitons, local fields, phonons or spin–orbit coupling", "program": "dft", "known_error": "We have no test on magnets, and in our tests on 54 other crystals with direct gaps over 1.2 eV, it missed the refractive index measured below the gap by 3% on average."}, "notes": ["HSE06 can hold up moments and open a false gap in a compound that is really a metal, as many with one d electron or a mixed valence are.", "The onsets share the error of HSE06's gap. In our tests on 44 magnetic insulators of 3d metals, HSE06 missed the measured gap, mostly an edge of absorption, by 0.7 eV on average, and was usually too wide.", "Coordinates of k are in the reciprocal axes of the conventional cell.", "The remaining notes are on the crystal's structure and ground state.", "r²SCAN+U can choose the wrong magnetic order, or give one to a crystal that really has none."], "caution": "Some of these results are doubtful; see the notes after them.", "structure": {"cell": {"a": 5.15, "b": 9.064, "c": 9.491, "beta": 92.06}, "sites": [["Ag", "4a", 0, 0, 0], ["Mg", "4e", 0, 0.3154, 0.25], ["Ni", "4e", 0, 0.6491, 0.25], ["F", "8f", 0.1566, 0.4826, 0.3625], ["F", "8f", 0.1797, 0.1557, 0.366], ["F", "8f", 0.1903, 0.1999, 0.8585]], "relaxed_in": "r²SCAN+U (U = 2.4 eV on Ni)", "starting_structure": "a calculated one from the Alexandria database"}, "values": {"refractive_index_at_long_wavelengths": 1.74, "electronic_permittivity": 3.03, "refractive_index_at_589_nm": 2.13, "refractive_index_at_589_nm_by_polarisation": {"along b": 2.03, "at 41° from c": 2.07, "at 39° from a": 2.28}, "birefringence_at_long_wavelengths": 0.13, "birefringence_at_589_nm": 0.243, "abbe_number": null, "onset_of_direct_absorption_at_1_per_μm_eV": 2.12, "onset_above_band_gap_eV": 0.08, "onset_of_direct_absorption_at_10_per_μm_eV": 2.27, "direct_absorption_at_589_nm_per_μm": 0.6, "efficiency_of_an_ideal_solar_cell_0.5_μm_thick_by_direct_absorption_percent": 19.3}, "ground_state": {"method": "r²SCAN+U", "program": "dft", "energy_above_hull_meV_per_atom": 45, "magnetic_order": "ferrimagnetic", "kind_of_order_is_decided_in_this_method": false}, "notes_on_the_results": {"notes": ["Every transition is moved up by 1.54 eV, which makes the least direct gap 2.09 eV, as in HSE06. The band gap in HSE06 is 2.04 eV, and without phonons nothing is absorbed between the two.", "The transition across r²SCAN+U's least direct gap, at a point near k = (0.35, 0, 0.43), is forbidden or nearly so: its Kane energy 2|p|²/m is under 0.01 eV. No transition at that point up to 3.0 eV higher has a mean Kane energy of 1 eV.", "Some polarisation reaches 1 per μm at 2.10 eV, and at 2.20 eV all of them do, a spread of 0.10 eV. The first polarisation lies along b and the last at 18° from c, 90° apart.", "Up to 9 eV, the mean ε₂, smoothed by 0.1 eV, has peaks of 2.3 at 2.5 eV, 3.1 at 3.3 eV, 1.5 at 5.5 eV and 0.45 at 6.9 eV.", "Light of 589 nm lies above the direct gap, so the index there is the real part of a complex one, which we haven't tested and which can change fast with the wavelength. The mean index doesn't rise from 656 nm to 486, where it is 1.94 and 1.71, so it has no Abbe number.", "Sunlight (AM1.5G) offers 13.7 mA/cm² above the band gap of 2.04 eV, of which a film 500 nm thick on a mirror, with no reflection at its front, absorbs 12.1. With only the radiative loss of a perfect absorber with that gap, a film's efficiency would be 19.3%. That is as uncertain as the absorption near the edge.", "The shift exceeds the gap that it corrects, so the strength of the absorption near the edge is uncertain. Where that absorption is strong, the index is uncertain too, even at long wavelengths. In a magnet one shift for all transitions is crude, and those within an ion's own shell, which colour many such crystals, are missing.", "The remaining notes are on the crystal's structure and ground state.", "The crystal's relaxation began in space group P-31c with 18 atoms in the primitive cell, and didn't keep that symmetry.", "The magnetic order is undecided, since the lowest states are too close to rank with confidence.", "The gap depends on the order: in r²SCAN+U and on the same k-points, another state, with opposed spins and no net moment, has a gap that is 0.16 eV wider.", "The crystal has moments on Ag, which has no U, and in our tests on such compounds the gap in r²SCAN+U was typically a third of HSE06's."]}, "run_times": {"this_property": ["HSE06 single point with band energies (18 atoms, 32 k-points, bands at 3 k-points, spin-polarised): 63 s on 16 vCPUs (AMD EPYC).", "r²SCAN+U single point with independent-particle optics, 2 runs (18 atoms, 160 k-points, spin-polarised): 49 s (1 k-point for the optics, 33 empty bands) and 11 min (60 empty bands, k·p interpolation between the k-points) on 16 vCPUs (AMD EPYC).", "Together these used 3.3 vCPU-hours."]}}